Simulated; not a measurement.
{"series": "A molecule breaks one of a surface atom's bonds (the etchant: F₂; the proton's relay: none; the surface: Ge(111), with one H on each top Ge atom; the site: 1; the bond: to *Ge (a back bond); the atom's bonds to the solid: 3)", "what_changes": "the atom's end groups", "about": "These values are gathered from the members' own records, and the series may have further members that aren't given here. A pair of members is compared in the methods that have both. The methods disagree on it if two put it in opposite orders, each by more than any stated margin, and it's otherwise too close to tell if one is within that margin. Signs are counted likewise. A percentage is null where the mean size is within the margin. Agreement between methods doesn't show that they're right.", "quantities": [{"quantity": "the reaction energy, in eV", "methods_and_checks": ["Plane-wave PAW DFT on slabs in VASP 6.6.1, with no zero-point terms. A learned potential proposed the structures, r²SCAN+rVV10 converged them, and any other method is a single point on those. Where 17 saddles from the same search were set against experiments, mostly for small molecules on silicon and metals, r²SCAN+rVV10's energy from the gas was off by 0.38 eV on average (70% of their mean size), and too low in 16. Against seven measured activation energies of eliminations from silanes, halodisilanes and germanes in the gas, r²SCAN+rVV10 with zero-point terms was off by 0.18 eV on average (8%), and missed our mark on the changes between like reactions (0.28 eV off, or about 100% of their mean size). On those molecules ωB97M-V (7%) and CCSD(T) (5%) met our marks. The highest step of one atom's removal didn't predict the measured activation energies of eight whole etches of Si and SiO₂, and missed our mark. Three of those, all by halogens or their atoms, had a stage for which no path to a stable product was found, and the other five were off by 0.8 eV on average (about 80%). These checks, and any counts of repeated searches, are from calculations in our DFT code, another code. The quickest 26 of 28 steps that were searched afresh in both codes had the same sort of outcome, though in one a search found only a part of the path. Their r²SCAN+rVV10 barriers and other energies differed by a mean 0.018 eV (under 2%), and by at most 0.05 eV but for two reaction energies (0.13 and 0.28 eV), whose searches probably found different products. The other 2 weren't compared. RPBE has no dispersion term, so can put a state that dispersion binds, as it does a large adsorbed molecule, far too high. The methods' agreement is therefore also counted without it."], "members": [{"member": "F", "note": "Its own record lists a doubt. A search for the etchant's first reaction there has a record of its own. In the surface after the step F74 lies 1.7 Å under Ge46, where it may not get directly from the gas.", "r²SCAN+rVV10": -5.72, "HSE06-D3(BJ)": -5.4, "rev-vdW-DF2": -5.4, "RPBE": -4.69}, {"member": "H", "note": "Its own record lists a doubt. A search for the etchant's first reaction there has a record of its own. In the surface after the step F74 lies 1.8 Å under Ge46, where it may not get directly from the gas.", "r²SCAN+rVV10": -5.34, "HSE06-D3(BJ)": -5.04, "rev-vdW-DF2": -5.09, "RPBE": -4.43}], "agreement": {"margin": 0.03, "all methods but RPBE": {"on_each_member's_sign": {"agree": 2, "disagree": 0}, "on_each_pair's_order": {"agree": 1, "disagree": 0}}, "all methods": {"on_each_member's_sign": {"agree": 2, "disagree": 0}, "on_each_pair's_order": {"agree": 1, "disagree": 0}}, "HSE06-D3(BJ) against r²SCAN+rVV10": {"on_each_member's_sign": {"agree": 2, "disagree": 0}, "on_each_pair's_order": {"agree": 1, "disagree": 0}, "mean_difference": 0.31, "mean_absolute_difference_as_percent_of_the_mean_size": 5.6, "mean_absolute_difference_in_changes_between_members_as_percent_of_their_mean_size": 5.3}, "rev-vdW-DF2 against r²SCAN+rVV10": {"on_each_member's_sign": {"agree": 2, "disagree": 0}, "on_each_pair's_order": {"agree": 1, "disagree": 0}, "mean_difference": 0.285, "mean_absolute_difference_as_percent_of_the_mean_size": 5.2, "mean_absolute_difference_in_changes_between_members_as_percent_of_their_mean_size": 18.4}, "RPBE against r²SCAN+rVV10": {"on_each_member's_sign": {"agree": 2, "disagree": 0}, "on_each_pair's_order": {"agree": 1, "disagree": 0}, "mean_difference": 0.97, "mean_absolute_difference_as_percent_of_the_mean_size": 17.5, "mean_absolute_difference_in_changes_between_members_as_percent_of_their_mean_size": 31.6}}}]}